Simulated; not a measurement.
{"formula": "SrSn4Se8", "space_group": "R-3m", "property": "Bader charges", "method": {"name": "r²SCAN+rVV10, with Bader's analysis of the density", "program": "our DFT code", "known_error": "In our tests on over 100 crystals, our DFT code's and VASP's mean charges of an element differed by 0.01 e in the median, and by about 0.3 e at most, in perchlorates, where our DFT code's match a calculation with all the electrons."}, "notes": ["Sites are numbered by element in the order of the structure's list, and are given only where an element's atoms differ by 0.05 e or more.", "A Bader charge is not an oxidation state: in a salt it's usually smaller, and in an alloy it also counts how the atoms share the space.", "Our own script averages the atoms' charges, and gives any maximum of the density on a bond between two like atoms of a non-metal or metalloid to those atoms.", "Electrons between the atoms, as in an electride, count as an atom's unless the density has a maximum there.", "The values leave out spin–orbit coupling."], "structure": {"cell": {"a": 7.835, "c": 22.345}, "sites": [["Sr", "3a", 0, 0, 0], ["Sn", "3b", 0, 0, 0.5], ["Sn", "9d", 0.5, 0, 0.5], ["Se", "6c", 0, 0, 0.2368], ["Se", "18h", 0.164, 0.836, 0.0951]], "relaxed_in": "r²SCAN+rVV10", "starting_structure": "a calculated one from the Alexandria database"}, "values": {"mean_charges_e": {"Sr": 1.53, "Sn": 1.27, "Se": -0.82}, "charges_of_unlike_sites_e": {"Sn1": 1.17, "Sn2": 1.3, "Se1": -0.71, "Se2": -0.86}, "mean_basin_volumes_Å3": {"Sr": 20.7, "Sn": 17.9, "Se": 36.6}}, "ground_state": {"method": "r²SCAN+rVV10", "program": "our DFT code", "energy_above_hull_meV_per_atom": 84, "magnetic_order": "none"}, "notes_on_the_results": {"notes": ["The basins leave out 3% of the cell, where the density is under 0.001 electrons per bohr³."]}, "run_times": {"this_property": ["Our DFT code, r²SCAN+rVV10 single point with Bader charges (13 atoms, 245 k-points): 19 s on 16 vCPUs (AMD EPYC)."]}}